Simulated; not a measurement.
{"formula": "C6H8O6", "space_group": "P2_1", "property": "electric field gradients and quadrupole couplings", "method": {"name": "r²SCAN+rVV10", "program": "dft", "known_error": "In our tests on 74 crystals, 83 quadrupole couplings of various elements lay typically 10% from the measured ones, and within 25% four times in five, though small ones can be far off."}, "notes": ["The gradients are for atoms at rest. Vzz is the tensor's principal value of largest size. A coupling is the size of eQVzz/h, for the isotope's tabulated quadrupole moment Q (Stone, IAEA, INDC(NDS)-0833, 2021). A site's number counts its element's sites in the structure's order.", "Our tests had no ²H. Where water or a CH₃, NH₃ or NH₄ group turns, a measured coupling is an average, and can be far smaller.", "The remaining notes are on the crystal's structure and ground state.", "In a crystal of molecules, the gap in r²SCAN+rVV10 was typically 35 to 45% narrower than by G₀W₀ in our tests."], "caution": "Some of these results are doubtful; see the notes after them.", "values": {"sites": {"C1": {"Vzz_1e21_V_per_m2": -4.07, "asymmetry": 0.77}, "C2": {"Vzz_1e21_V_per_m2": 3.04, "asymmetry": 0.36}, "C3": {"Vzz_1e21_V_per_m2": 4.01, "asymmetry": 0.97}, "C4": {"Vzz_1e21_V_per_m2": 4.79, "asymmetry": 0.3}, "C5": {"Vzz_1e21_V_per_m2": 3.07, "asymmetry": 0.64}, "C6": {"Vzz_1e21_V_per_m2": 3.69, "asymmetry": 0.42}, "H1": {"Vzz_1e21_V_per_m2": 2.69, "asymmetry": 0.02, "isotope": "2H", "quadrupole_coupling_size_MHz": 0.186, "highest_NQR_line_MHz": 0.14}, "H2": {"Vzz_1e21_V_per_m2": 2.62, "asymmetry": 0.06, "isotope": "2H", "quadrupole_coupling_size_MHz": 0.181, "highest_NQR_line_MHz": 0.139}, "H3": {"Vzz_1e21_V_per_m2": 3.08, "asymmetry": 0.15, "isotope": "2H", "quadrupole_coupling_size_MHz": 0.213, "highest_NQR_line_MHz": 0.168}, "H4": {"Vzz_1e21_V_per_m2": 3.56, "asymmetry": 0.14, "isotope": "2H", "quadrupole_coupling_size_MHz": 0.246, "highest_NQR_line_MHz": 0.193}, "H5": {"Vzz_1e21_V_per_m2": 3.95, "asymmetry": 0.15, "isotope": "2H", "quadrupole_coupling_size_MHz": 0.273, "highest_NQR_line_MHz": 0.215}, "H6": {"Vzz_1e21_V_per_m2": 2.68, "asymmetry": 0.05, "isotope": "2H", "quadrupole_coupling_size_MHz": 0.185, "highest_NQR_line_MHz": 0.141}, "H7": {"Vzz_1e21_V_per_m2": 2.71, "asymmetry": 0.09, "isotope": "2H", "quadrupole_coupling_size_MHz": 0.187, "highest_NQR_line_MHz": 0.144}, "H8": {"Vzz_1e21_V_per_m2": 2.59, "asymmetry": 0.03, "isotope": "2H", "quadrupole_coupling_size_MHz": 0.179, "highest_NQR_line_MHz": 0.135}, "O1": {"Vzz_1e21_V_per_m2": 14.7, "asymmetry": 0.99, "isotope": "17O", "quadrupole_coupling_size_MHz": 9.12, "highest_NQR_line_MHz": 2.42}, "O2": {"Vzz_1e21_V_per_m2": -13.3, "asymmetry": 0.21, "Vzz_axis": "at 87° to its shortest bond (to C)", "isotope": "17O", "quadrupole_coupling_size_MHz": 8.22, "highest_NQR_line_MHz": 2.44}, "O3": {"Vzz_1e21_V_per_m2": 17.3, "asymmetry": 0.94, "Vzz_axis": "at 39° to its shortest bond (to C)", "isotope": "17O", "quadrupole_coupling_size_MHz": 10.7, "highest_NQR_line_MHz": 2.86}, "O4": {"Vzz_1e21_V_per_m2": 16.6, "asymmetry": 1.0, "isotope": "17O", "quadrupole_coupling_size_MHz": 10.3, "highest_NQR_line_MHz": 2.72}, "O5": {"Vzz_1e21_V_per_m2": 14.4, "asymmetry": 0.47, "Vzz_axis": "at 37° to its shortest bond (to C)", "isotope": "17O", "quadrupole_coupling_size_MHz": 8.9, "highest_NQR_line_MHz": 2.57}, "O6": {"Vzz_1e21_V_per_m2": -17.5, "asymmetry": 0.92, "Vzz_axis": "at 89° to the line to its nearest atom, an H", "isotope": "17O", "quadrupole_coupling_size_MHz": 10.8, "highest_NQR_line_MHz": 2.9}}}, "structure": {"cell": {"a": 6.442, "b": 7.304, "c": 6.661, "beta": 93.46}, "sites": [["C", "2a", 0.0859, 0, 0.2866], ["C", "2a", 0.1731, 0.9435, 0.4955], ["C", "2a", 0.2675, 0.5829, 0.2202], ["C", "2a", 0.3502, 0.816, 0.444], ["C", "2a", 0.3943, 0.7155, 0.1012], ["C", "2a", 0.4143, 0.8844, 0.2384], ["H", "2a", 0.0046, 0.1306, 0.2783], ["H", "2a", 0.0554, 0.8738, 0.5789], ["H", "2a", 0.1097, 0.3941, 0.9194], ["H", "2a", 0.1582, 0.1749, 0.6485], ["H", "2a", 0.2195, 0.8582, 0.9188], ["H", "2a", 0.4327, 0.4478, 0.7572], ["H", "2a", 0.4741, 0.8085, 0.5616], ["H", "2a", 0.4536, 0.1519, 0.9125], ["O", "2a", 0.042, 0.3564, 0.789], ["O", "2a", 0.1777, 0.4455, 0.1599], ["O", "2a", 0.2643, 0.0203, 0.1729], ["O", "2a", 0.2642, 0.0913, 0.6035], ["O", "2a", 0.2673, 0.632, 0.4128], ["O", "2a", 0.3065, 0.7504, 0.9074]], "relaxed_in": "r²SCAN+rVV10", "starting_structure": "a measured one from the Crystallography Open Database"}, "ground_state": {"method": "r²SCAN+rVV10", "program": "dft", "energy_above_hull_meV_per_atom": 219, "magnetic_order": "none"}, "notes_on_the_results": {"notes": ["By Löwdin's projections, O3's p orbital along the axis of Vzz holds 1.25 electrons, and the two across it 1.74 each on average; O4's p orbital along the axis of Vzz holds 1.32 electrons, and the two across it 1.80 each on average; O6's p orbital along the axis of Vzz holds 1.91 electrons, and the two across it 1.49 each on average. These counts move charge from anions to cations, so they compare only between sites with like neighbours, and to about 0.03 electron. In our tests such counts followed large changes of a gradient, but not always those of about 10%.", "Where the asymmetry is near 1, Vzz's sign and axis say little."]}, "run_times": {"this_property": ["r²SCAN+rVV10 single point with electric field gradients (40 atoms, 126 k-points): 16 s on 16 vCPUs (AMD EPYC).", "r²SCAN+rVV10 single point (40 atoms, 126 k-points): 22 s on 16 vCPUs (AMD EPYC).", "Together these used 10 vCPU-minutes."]}}